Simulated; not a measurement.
{"formula": "NiPt3Ag2", "space_group": "P-3m1", "property": "optical response and colour of a metal", "method": {"name": "r²SCAN", "program": "dft", "known_error": "In our tests on 21 metals, its reflectance near 633 nm missed the measured one by 4 percentage points in the median, but by 19 to 28 in copper, TiN and AuAl₂, and in an earlier test by 38 in VN."}, "notes": ["The spectrum is that of independent particles, without local fields or spin–orbit coupling. The free electrons' damping isn't calculated, but taken as 0.1 eV. The transitions between bands are smeared by 0.1 eV, and their lifetimes, which would smooth peaks and dips, are left out.", "A reflectance is a flat surface's at normal incidence, and the colour is that of its mirror reflection in daylight. They and ε are means over polarisations. The film is free-standing and has that mean ε, and the sunlight is AM1.5G. The sphere is far smaller than the wavelength, and a value for a range is a mean over photon energy. The dip is the lowest clear local minimum from 390 to 750 nm, and its place is only rough.", "r²SCAN puts the filled d bands of Ag too high, so any transitions from them begin too low, in a true metal by some tenths of an eV. These are the figures of the magnetic order that is given, and can change much with that order. The plasma energy and colour can be far off if the moments are false.", "The lowest plasmon is taken as the first energy at which ε₁ rises through zero with an ε₂ under 2, or under 5 if that zero is sharp. The strongest peak of energy loss can lie far higher. Over 8 eV ε₁ often grazes zero, so the plasmon can be many eV wide, and another zero could have counted. Its energy hasn't been tested against measurement.", "The remaining notes are on the crystal's structure and ground state.", "r²SCAN can give a metal moments that are too large, or that the real one lacks, and can choose the wrong order."], "caution": "The crystal's structure or ground state is in some doubt; see the notes after the results.", "structure": {"cell": {"a": 2.775, "c": 13.675}, "sites": [["Ni", "1a", 0, 0, 0], ["Pt", "1b", 0, 0, 0.5], ["Pt", "2d", "1/3", "2/3", 0.1485], ["Ag", "2d", "1/3", "2/3", 0.6744]], "relaxed_in": "r²SCAN", "starting_structure": "a calculated one from the Open Quantum Materials Database"}, "values": {"unscreened_plasma_energy_of_free_electrons_eV": 6.85, "least_unscreened_plasma_energy_over_polarisations_eV": 5.5, "polarisation_of_plasmon_and_onset": "across c", "lowest_plasmon_eV": 22.32, "interband_onset_eV": null, "reflectance_percent": {"450 nm": 54, "550 nm": 61, "633 nm": 68, "650 nm": 69}, "permittivity_at_633_nm": {"ε1": -11, "ε2": 15}, "dip_in_reflectance": {"wavelength_nm": 410, "reflectance_percent": 50}, "interband_ε2": {"0.5 eV": 57, "0.75 eV": 46, "1 eV": 32, "1.25 eV": 24, "1.5 eV": 21, "2 eV": 14, "3 eV": 11, "5 eV": 5.0}, "plasmonic_quality_−ε1/ε2_at_633_nm": 0.76, "colour_CIELAB": {"L*": 83, "a*": 2, "b*": 7, "C*": 8}, "sunlight_absorbed_by_an_opaque_piece_percent": 29, "daylight_through_a_10_nm_film_percent": 29, "width_of_hyperbolic_range_eV": 0.0, "absorption_of_a_small_sphere_in_water_um2_per_um3": {"400 to 700 nm": 20, "700 to 1350 nm": 3.5}, "mean_interband_ε2_from_800_to_2500_nm": 34}, "ground_state": {"method": "r²SCAN", "program": "dft", "energy_above_hull_meV_per_atom": 15, "magnetic_order": "ferromagnetic", "kind_of_order_is_decided_in_this_method": false}, "notes_on_the_results": {"notes": ["The free electrons' plasma energy is 6.85 eV (7.4 across c and 5.5 along c). The plasmon is given for light polarised across c, where the crystal conducts best. That polarisation's ε₁ first rises through zero at 5.75 eV, but with an ε₂ of 4.5 that is too damped to count as a plasmon. With such a loss a zero counts only if its width is under a fifth of its energy, and this one's width is 4.22 eV. The lowest zero that is sharp, or has little loss, is the plasmon at 22.32 eV.", "For light polarised across c, the ε₂ of the transitions between bands is already over 1 at 0.3 eV, the lowest energy that is looked at, so no onset is given. A clear window, in which it stays under 1 just above the plasmon, is looked for only where the plasmon lies under 5 eV.", "At 633 nm, depending on the polarisation, it reflects 70% across c and 64% along c, a contrast of 6 points.", "The absorption of a small sphere of it in water has no strong, clear peak between 0.5 and 5 eV, but rises to 92 μm² per μm³ by 5 eV. The sphere's plasmon needs ε₁ near −3.5 and a small ε₂.", "From 6.64 eV to 8 eV, the highest that is looked at, ε₁ is negative for one polarisation and positive for another, and that is the widest of several such stretches. But to count as hyperbolic it has to be larger in size than ε₂ in both, and no such range is 0.05 eV wide. Within that stretch it comes nearest at 7.84 eV, where ε is −0.16 + 3.9i across c and 0.38 + 3.1i along c.", "The remaining notes are on the crystal's structure and ground state.", "The magnetic order is undecided, since the lowest states are too close to rank with confidence."]}, "run_times": {"this_property": ["r²SCAN single point with independent-particle optics (6 atoms, 1,200 k-points, 109 bands, k·p interpolation between the k-points, spin-polarised): 3.1 min on 4 vCPUs (AMD EPYC)."]}}